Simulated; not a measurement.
{"formula": "NbFe4Ni15", "space_group": "P4/mmm", "property": "orbital make-up of the electronic states", "method": {"name": "r²SCAN, with Löwdin's projections of the states", "program": "our DFT code", "known_error": "In our tests on 61 crystals, our DFT code and VASP agreed within 0.05 eV on a centre and 1 point on a share nine times in ten, but another choice of orbitals often changes a share by 10 to 60% of itself, and typically moves a centre by 0.1 eV, or by 0.3 for an early metal's d and 0.7 for a metal's p."}, "notes": ["Our DFT code projects the states on free atoms' orbitals, made orthogonal by Löwdin's method, and our own script averages over energy, so counts and shares are approximate.", "A shell's centre is the mean energy of the middle 80% of its filled states, over all its element's atoms, and its marks are the means around their 10% and 90% points. Its count includes its share of the bonds, so a formally empty shell has one too.", "Energies are from the Fermi level, and states are counted down to −12 eV, or −17 for Nb 4d. A shell may have gaps between its marks, so its centre is a mean and needn't be a level. Weight in a distant band can pull a mark far out, and the centre too.", "Densities of states are of both spins, and are converged to about 5%, except beside narrow peaks and in dips. Those at the Fermi level are averaged over about 0.1 eV, so beside a steep edge they take in its tail.", "The rest of the states lies in shells that aren't named, such as most elements' outer s, or in no orbital, as between the atoms. Most metals' empty p shells aren't projected on, so their neighbours' counts and shares take in part of that weight.", "The remaining notes are on the crystal's structure and ground state.", "r²SCAN puts the magnetic metals Cr, Fe and Co too low in energy beside many of their compounds, so one that has been made can seem unstable, most of all where that element is among its competing phases.", "r²SCAN can give a metal moments that are too large, or that the real one lacks, and can choose the wrong order."], "caution": "The crystal's structure or ground state is in some doubt; see the notes after the results.", "structure": {"cell": {"a": 3.546, "c": 17.663}, "sites": [["Nb", "1a", 0, 0, 0], ["Fe", "2g", 0, 0, 0.206], ["Fe", "2g", 0, 0, 0.4016], ["Ni", "1c", 0.5, 0.5, 0], ["Ni", "2e", 0, 0.5, 0.5], ["Ni", "2h", 0.5, 0.5, 0.2036], ["Ni", "2h", 0.5, 0.5, 0.4014], ["Ni", "4i", 0, 0.5, 0.105], ["Ni", "4i", 0, 0.5, 0.3029]], "relaxed_in": "r²SCAN", "starting_structure": "a calculated one from the Alexandria database"}, "values": {"filled_shells": {"Nb 4d": {"electrons_per_atom": 4.4, "centre_eV": -3.69, "lower_mark_eV": -5.6, "upper_mark_eV": -1.2}, "Fe 3d": {"electrons_per_atom": 6.5, "centre_eV": -3.87, "lower_mark_eV": -5.6, "upper_mark_eV": -1.5}, "Ni 3d": {"electrons_per_atom": 8.8, "centre_eV": -2.45, "lower_mark_eV": -4.4, "upper_mark_eV": -1.0}}, "states_at_the_fermi_level_per_eV_per_atom": 0.57, "mean_states_per_eV_per_atom_in_ranges_from_the_fermi_level": {"−1.5 to 0 eV": 1.16, "−0.3 to 0 eV": 0.51, "0 to 0.3 eV": 0.51, "0 to 1.5 eV": 0.97}, "shares_at_the_fermi_level_percent": {"Ni 3d": 76, "Fe 3d": 10, "Nb 4d": 3, "the rest": 11}, "states_at_the_fermi_level_per_eV_per_atom_of_its_element": {"Nb 4d": 0.34, "Fe 3d": 0.29, "Ni 3d": 0.58}}, "ground_state": {"method": "r²SCAN", "program": "our DFT code", "energy_above_hull_meV_per_atom": 19, "magnetic_order": "antiferromagnetic", "kind_of_order_is_decided_in_this_method": false}, "notes_on_the_results": {"notes": ["Within 1.5 eV of the Fermi level the density of states, per eV and atom and averaged over about 0.1 eV, is highest (3.03) at the lower end of that range. Within 1.5 eV of the Fermi level it is lowest (0.42) at −0.45 eV.", "The remaining notes are on the crystal's structure and ground state.", "The magnetic order is undecided, since the lowest states are too close to rank with confidence."]}, "run_times": {"this_property": ["Our DFT code, r²SCAN single point with density of states (40 atoms, 300 k-points, 1,083-point k-mesh for the density of states, spin-polarised): 13 min on 16 vCPUs (Intel Xeon)."]}}